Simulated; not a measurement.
{"series": "Decomposition of Ru(tmm)(L) in the gas", "what_changes": "the ligand L", "about": "These values are gathered from the members' own records, and the series may have further members that aren't given here. A pair of members is compared in the methods that have both. The methods disagree on it if two put it in opposite orders, each by more than any stated margin, and it's otherwise too close to tell if one is within that margin. Signs are counted likewise. A percentage is null where the mean size is within the margin. Agreement between methods doesn't show that they're right.", "quantities": [{"quantity": "log10 of the forward rate per second of the first step of decomposition, or of a ceiling on it, at 300 °C", "methods_and_checks": ["Single points in Gaussian bases in the DFT code, on PBE0-D3(BJ) structures, for the single steps that a search with the learned potential OrbMol-v2 found likeliest. Saddles have transition-state theory's rates, and bonds that break without one a ceiling, from rejoining at every collision. The rates are for 10 Pa of the vapour in 100 Pa of N2, and are forward ones alone, so less is lost where the products rejoin. Surfaces, chains and routes of several steps aren't counted, and can be far faster. Against 5 measured rates of silanes' and aluminium alkyls' eliminations at high pressure, the rates were off by a mean factor of 18.1 in ωB97M-V, 19.8 in PBE0-D3(BJ) and 86.0 in r²SCAN-D4. As free-energy barriers, in ωB97M-V, 8 differences between them of over 0.2 eV (0.68 on average) were 29% off, and 100% had the right sign. So ωB97M-V missed our pass mark (tenfold, with differences under 50% off and 85% right in sign). No transition metal's rate was checked, nor the slowing at low pressure."], "members": [{"member": "Ru(C6H6)(tmm)", "note": "In ωB97M-V at 300 °C the fastest is Ru(C6H6)(tmm) → Ru(tmm) + C6H6, which has only a ceiling. It's for single molecules, with no oligomer counted. Its own record has doubts.", "ωB97M-V": -6.5, "PBE0-D3(BJ)": -7.0, "r²SCAN-D4": -8.2, "ωB97M(2)": -12.2, "CCSD(T)": -10.0}, {"member": "Ru(cymene)(tmm)", "note": "In ωB97M-V at 300 °C the fastest is Ru(cymene)(tmm) → Ru(tmm) + cymene, which has only a ceiling. It's for single molecules, with no oligomer counted. Its own record has doubts.", "ωB97M-V": -6.8, "PBE0-D3(BJ)": -7.0, "r²SCAN-D4": -8.1, "ωB97M(2)": -12.6, "CCSD(T)": -10.4}], "agreement": {"margin": 0.5, "all methods": {"on_each_member's_sign": {"agree": 2, "disagree": 0}, "on_each_pair's_order": {"agree": 0, "disagree": 0, "too_close_to_tell": 1}}, "PBE0-D3(BJ) against ωB97M-V": {"on_each_member's_sign": {"agree": 2, "disagree": 0}, "on_each_pair's_order": {"agree": 0, "disagree": 0, "too_close_to_tell": 1}, "mean_difference": -0.35, "mean_absolute_difference_as_percent_of_the_mean_size": 5.3, "mean_absolute_difference_in_changes_between_members_as_percent_of_their_mean_size": null}, "r²SCAN-D4 against ωB97M-V": {"on_each_member's_sign": {"agree": 2, "disagree": 0}, "on_each_pair's_order": {"agree": 0, "disagree": 0, "too_close_to_tell": 1}, "mean_difference": -1.5, "mean_absolute_difference_as_percent_of_the_mean_size": 22.6, "mean_absolute_difference_in_changes_between_members_as_percent_of_their_mean_size": null}, "ωB97M(2) against ωB97M-V": {"on_each_member's_sign": {"agree": 2, "disagree": 0}, "on_each_pair's_order": {"agree": 0, "disagree": 0, "too_close_to_tell": 1}, "mean_difference": -5.75, "mean_absolute_difference_as_percent_of_the_mean_size": 86.5, "mean_absolute_difference_in_changes_between_members_as_percent_of_their_mean_size": null}, "CCSD(T) against ωB97M-V": {"on_each_member's_sign": {"agree": 2, "disagree": 0}, "on_each_pair's_order": {"agree": 0, "disagree": 0, "too_close_to_tell": 1}, "mean_difference": -3.55, "mean_absolute_difference_as_percent_of_the_mean_size": 53.4, "mean_absolute_difference_in_changes_between_members_as_percent_of_their_mean_size": null}}}]}